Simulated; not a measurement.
{"title": "Selective deposition: binding and first reactions of SiH₃Me [methylsilane] on dried amorphous SiO₂, with strained, exposed Si and 1.4 free OH per nm²", "notation": "A star marks what is bound to the surface. Me is methyl.", "series": [{"series": "Selective deposition: SiH₃Me [methylsilane] on each surface", "what_changes": "the surface"}, {"series": "Selective deposition: each precursor on dried amorphous SiO₂, with strained, exposed Si and 1.4 free OH per nm²", "what_changes": "the precursor"}], "method": {"slab": "The slab was cut from a glass that the learned potential PET-MAD-S 1.6 quenched from the melt, and that r²SCAN+rVV10 relaxed to zero stress. Its lower part is held, and the cut bonds there are capped with H or OH. That potential chose which silanols to condense, and annealed the top, and r²SCAN+rVV10 then chose among several forms. For this record DFT relaxed all but the 34 held atoms of the slab's 95 (Si₂₉H₈O₅₈), in a periodic cell of 12.05 by 12.04 Å at 91° (1.45 nm²) that is 27.5 Å high.", "dft": "Plane-wave PAW DFT, with a cutoff of 540 eV (around which the plane waves fade out), the Γ point alone, Gaussian smearing of 0.01 eV and a dipole correction. Each gas is one molecule in a box, at the same cutoff. Structures were converged on r²SCAN+rVV10's own forces, to 0.03 eV/Å unless a doubt says otherwise, by our optimiser, in which a learned potential only chooses the next point. Each energy is then a single point with a search for lower electronic states, magnetic ones included. The values in HSE06-D3(BJ), optB88-vdW, rev-vdW-DF2 and ωB97M-V are such single points on r²SCAN+rVV10's structures, and not those methods' own minima or saddles.", "search_for_poses": "Poses of the whole molecule were proposed by the learned potential PET-MAD-S 1.6.0 and another learned potential, from 240 starts and by brief heating. DFT relaxed 6 of the lowest. The bound state is the lowest that stayed whole, of those and of the reactions' own starts, and a lower one may exist.", "search_for_reactions": "The sorts of reaction were chosen by rule, from the molecule's groups and the face's sites. Each was searched with the potential PET-MAD (PET-MAD-S 1.6, learned from r²SCAN without spin), with D3(BJ) added, from many docked starts at a few sites of each kind and from the lowest poses, by climbing from half-made bonds and by driving them. A second search with a learned potential proposed further paths. DFT followed the likeliest paths of the likeliest sorts, going by their tops and by how firmly their products are held. A product is its own path's, and a lower one may lie at another site. A saddle has a negative curvature in DFT, and was followed down on both sides. No barrier was searched for between the gas, the bound state and a path's own start. A lower path, or another reaction altogether, may exist.", "warnings": "The optimiser's points go through the program's interface for dynamics, which can warn of a trajectory's energy whenever the search jumps to an unrelated structure. A real change of electronic state at a given structure shows against its single point, and is then listed as a doubt.", "states": "All of these are r²SCAN+rVV10's, unless a key names another method. An atom's number is its place in the cell, and a bonded neighbour is any atom within about 1.3 times the sum of the covalent radii, which at a saddle can be a mere contact. Energies count from the surface before the step, with any arriving gas far away. An imaginary wavenumber is from DFT's curvature along a direction that the optimiser's model gave, so its size is a lower limit. A slab's gap and edges are those of the whole thin slab at its k-points, surface states and underside included, so they aren't the material's own. Where a molecule has no bound empty level, its LUMO is a state of its box. The dipole is the whole cell's, and is positive where its positive end is on top. Lists of vibrations hold the other atoms still, and so can give a smaller imaginary one. Positions are those of the molecule and the atoms that hold it, with the vacuum along +z."}, "known_errors": ["This method's transition states missed our check against measurements: r²SCAN+rVV10 put 18 of 19, mostly of small molecules on silicon and metals, lower against the gas than experiments do, and was off by 0.38 eV on average (76% of their mean size, or 3.7 decades in a rate at 250 °C), and rev-vdW-DF2 by 0.30 eV (59%). A second check judged r²SCAN+rVV10's mean errors by pass marks that we fixed beforehand. Its measurements are mostly of small molecules, and its desorptions mostly of weakly bound ones, near 200 K. The 55 free-energy barriers to desorption from metals were 22% off, mostly too high, which passes, but is no better than guessing one value for all (rev-vdW-DF2 was 30% off, mostly too low, and misses). Without Au and Ag r²SCAN+rVV10's error is 32%, which would miss. The 31 on bare oxides and graphite were 18% off, which passes (rev-vdW-DF2 was 29% off, and misses). The 20 prefactors of desorption were 1.5 decades off, mostly too high, which only just passes, but is no better than guessing one value for all. The 16 free-energy barriers to a first reaction on metals were 26% off, mostly too low, which misses (rev-vdW-DF2 was 26% off, mostly too low, and misses). The 14 free-energy barriers to a layer's decomposition on metals were 51% off, mostly too high, which misses, and is no better than guessing one value for all (rev-vdW-DF2 was 50% off, and misses). The worst was four times too high, in a perfect layer that left its fragments no free site, and 3 more layers gave no value. The 10 chances that a precursor reacts at a collision were 4.2 decades off, too high in 8, which misses, and is no better than guessing one value for all (rev-vdW-DF2 was 4.0 decades off, too high in 8, and misses). About half of those references are our estimates from the dose that saturates a face, whereas the calculation is for its best site. The 12 chances that H₂ or CH₄ reacts at a collision with a metal were 1.6 decades off, too high in 12, which passes (rev-vdW-DF2 was 1.0 decades off, too high in 10, and passes). The 43 full layers' densities were 27% off, which misses. On metals the outcome was right for 42 of 43 molecules that react on heating, and 18 of 27 that leave whole, which misses. Another 5 of its slowest cases hadn't ended. No rate was checked for a precursor of Mo, Ru or Hf, on a native oxide, or for any precursor on a layer.", "In r²SCAN+rVV10, 39 bound states moved by 0.02 eV on average (1% of the binding), and by 0.2 eV at most. The tops of 34 fastest reactions moved by 0.11 eV (11% of the barrier): four were lower by 0.1 to 0.5 eV, and three were higher, the worst by 0.8 and 1.2 eV. Once a slower reaction's top fell by 0.5 eV, which made it the fastest. Both searches share their potentials and their rules for sites, so they can miss the same path.", "Outside the rates, energies are electronic ones, extrapolated to no smearing, with no zero-point, thermal or entropy terms and no spin–orbit coupling. They hold for this slab and coverage, and the slab's size wasn't varied for this case.", "The face is one ideal slab, without steps, defects or impurities other than any that its description names, and it carries one such molecule in each cell.", "These are calculated steps on ideal slabs, and no forecast of whether or where a film grows, even where the methods agree. A rule that we built on such steps called 22 of 50 published cases of selective deposition rightly (44%), where always saying “no selectivity” gets 25.", "The dried SiO₂ slab isn't in its lowest form. The values here count from the slab as it was prepared, unless they say otherwise."], "doubts": ["This is one patch of 1.5 nm² of one glass, whose sites differ from each other and from other patches'. It has strained small rings, and hollows about 5 Å deep. Its two silanols are a vicinal pair, with no hydrogen bond. One top Si is strongly flattened, and may be unusually reactive."], "binding": {"value": {"quantity": "adsorption energy, which is negative where it binds. With its sign turned it's the barrier to desorption, if none lies in the way of adsorption", "eV": {"r²SCAN+rVV10": -0.41, "HSE06-D3(BJ)": -0.52, "optB88-vdW": -0.55, "rev-vdW-DF2": -0.38, "ωB97M-V": -0.46}, "agreement": "The slab's 5 methods with dispersion agree on the sign, and span 0.17 eV, or 41% of r²SCAN+rVV10's value."}, "relaxed_poses_above_the_lowest_in_r²SCAN+rVV10_eV": "0.00 (it reacted), 0.03 (it reacted), 0.03 (it reacted), 1.22, 1.22, 1.23. These are the relaxations' own energies, before any search for a lower magnetic state.", "held_by": "no bond or hydrogen bond, going by distances", "shortest_distances_Å": {"its Si to the face's O": 3.29}, "states": {"the surface alone": {"bonded_neighbours_Å": {"O56": "Si41 1.64, Si62 1.65", "Si74": "O63 1.63, O93 1.64, O78 1.64, O77 1.68"}, "bader_charges_e": {"O56": -1.67, "Si74": 3.33}, "gap_eV": {"r²SCAN+rVV10": 5.8, "HSE06-D3(BJ)": 6.91}, "band_edges_from_the_vacuum_eV": {"r²SCAN+rVV10": {"highest_filled": -8.0, "lowest_empty": -2.2}, "HSE06-D3(BJ)": {"highest_filled": -8.93, "lowest_empty": -2.02}}, "dipole_e_Å": -0.41}, "the free molecule": {"bonded_neighbours_Å": {"Si96": "H97 1.48, H99 1.48, H98 1.48, C100 1.87"}, "bader_charges_e": {"Si96": 2.81}, "homo_lumo_gap_eV": {"r²SCAN+rVV10": 8.06, "HSE06-D3(BJ)": 8.33}}, "the bound molecule": {"bonded_neighbours_Å": {"O56": "Si41 1.65, Si62 1.65", "Si74": "O63 1.62, O93 1.64, O78 1.65, O77 1.69", "Si96": "H99 1.48, H97 1.48, H98 1.49, C100 1.86"}, "bader_charges_e": {"O56": -1.68, "Si74": 3.33, "Si96": 2.81, "sum over the atoms from the gas": 0.02}, "gap_eV": {"r²SCAN+rVV10": 5.85, "HSE06-D3(BJ)": 6.98}, "dipole_e_Å": -0.29}}, "vibrations": {"method": "r²SCAN+rVV10, harmonic, with imaginary wavenumbers written as negative", "moving_atoms": "CH6Si", "zero_point_energy_less_the_reactants_eV": 0.03, "wavenumbers_per_cm": [3120, 3114, 3029, 2226, 2219, 2172, 1449, 1445, 1263, 980, 957, 930, 879, 875, 705, 529, 514, 274, 152, 100, 80, 63, 44, 42]}, "positions_Å": "Si41 1.37 3.33 11.76; O56 1.78 4.63 12.68; Si62 1.21 6.17 12.75; O63 7.23 2.96 13.20; Si74 7.54 2.64 14.76; O77 6.26 1.57 14.99; O78 8.82 1.74 15.26; O93 7.88 4.16 15.28; Si96 3.99 4.17 15.07; H97 4.54 3.96 13.70; H98 5.15 4.20 16.01; H99 3.37 5.51 15.13; C100 2.81 2.82 15.57; H101 2.46 2.98 16.60; H102 1.94 2.81 14.92; H103 3.29 1.84 15.53"}, "reactions": [{"sort": "scission of its Si–H bond", "equation": "SiH₃Me → SiH₂Me* + H*, opening one of the face's Si–O bonds", "reacting_bonds": {"where_the_path's_search_began": "with the molecule's Si brought to an O atom bonded to two Si, and its H to a Si atom bonded to four O, across the bond between those", "bonds_to_form": ["Si96–O66", "H98–Si71"], "bonds_to_break": ["Si96–H98", "O66–Si71"]}, "outcome": "One saddle was found on the path.", "values": [{"quantity": "barrier, from the bound molecule to the highest saddle", "eV": {"r²SCAN+rVV10": 0.23, "HSE06-D3(BJ)": 0.3, "optB88-vdW": 0.34, "rev-vdW-DF2": 0.29, "ωB97M-V": 0.34}, "agreement": "The slab's 5 methods with dispersion span 0.11 eV, or 48% of r²SCAN+rVV10's value."}, {"quantity": "energy of the highest saddle, from the reactants apart", "eV": {"r²SCAN+rVV10": -0.18, "HSE06-D3(BJ)": -0.23, "optB88-vdW": -0.21, "rev-vdW-DF2": -0.09, "ωB97M-V": -0.12}, "agreement": "The slab's 5 methods with dispersion agree on the sign, and span 0.14 eV, or 78% of r²SCAN+rVV10's value."}, {"quantity": "reaction energy with all the products on the surface, from the reactants apart", "eV": {"r²SCAN+rVV10": -1.8, "HSE06-D3(BJ)": -1.9, "optB88-vdW": -1.79, "rev-vdW-DF2": -1.62, "ωB97M-V": -1.83}, "agreement": "The slab's 5 methods with dispersion agree on the sign, and span 0.28 eV, or 16% of r²SCAN+rVV10's value."}], "notes": ["In the potential, 3 of the 18 paths that were found reached the product with no saddle."], "states": [{"state": "the path's start", "is": "a minimum", "energy_eV": -0.36, "lengths_Å": {"Si96–O66": 2.85, "H98–Si71": 1.92, "Si96–H98": 1.52, "O66–Si71": 1.7}, "bonded_neighbours_Å": {"O66": "Si57 1.65, Si71 1.70", "Si71": "O65 1.67, O78 1.69, O66 1.70, O90 1.71", "Si96": "H99 1.48, H97 1.48, H98 1.52, C100 1.86", "H98": "Si96 1.52"}, "bader_charges_e": {"O66": -1.66, "Si71": 3.28, "Si96": 2.82, "H98": -0.72, "sum over the atoms from the gas": 0.06}, "gap_eV": {"r²SCAN+rVV10": 5.5, "HSE06-D3(BJ)": 6.62}, "dipole_e_Å": -0.1}, {"state": "the saddle", "is": "a saddle", "energy_eV": -0.18, "lengths_Å": {"Si96–O66": 2.12, "H98–Si71": 1.62, "Si96–H98": 1.63, "O66–Si71": 1.85}, "angles_deg": {"H98–Si96–O66": 72, "Si71–O66–Si96": 88, "Si96–H98–Si71": 117, "O66–Si71–H98": 80}, "imaginary_wavenumber_per_cm": 150, "bonded_neighbours_Å": {"O66": "Si57 1.67, Si71 1.85, Si96 2.12", "Si71": "H98 1.62, O65 1.66, O78 1.69, O90 1.70, O66 1.85", "Si96": "H99 1.48, H97 1.50, H98 1.63, C100 1.85, O66 2.12", "H98": "Si71 1.62, Si96 1.63"}, "bader_charges_e": {"O66": -1.66, "Si71": 3.28, "Si96": 2.87, "H98": -0.76, "sum over the atoms from the gas": 0.07}, "gap_eV": {"r²SCAN+rVV10": 5.67, "HSE06-D3(BJ)": 6.58}, "dipole_e_Å": -0.21}, {"state": "the path's end", "is": "a minimum", "energy_eV": -1.8, "lengths_Å": {"Si96–O66": 1.66, "H98–Si71": 1.45, "Si96–H98": 2.46, "O66–Si71": 3.12}, "bonded_neighbours_Å": {"O66": "Si57 1.62, Si96 1.66", "Si71": "H98 1.45, O78 1.62, O65 1.64, O90 1.66", "Si96": "H99 1.47, H97 1.48, O66 1.66, C100 1.85", "H98": "Si71 1.45"}, "bader_charges_e": {"O66": -1.69, "Si71": 3.23, "Si96": 2.99, "H98": -0.7, "sum over the atoms from the gas": 0.16}, "gap_eV": {"r²SCAN+rVV10": 5.91, "HSE06-D3(BJ)": 6.79}, "dipole_e_Å": -0.16}], "vibrations_at_its_top": {"method": "r²SCAN+rVV10, harmonic, with imaginary wavenumbers written as negative", "moving_atoms": "CH6OSi2", "zero_point_energy_less_the_reactants_eV": 0.08, "wavenumbers_per_cm": [3137, 3110, 3025, 2240, 2132, 1840, 1531, 1447, 1436, 1270, 1074, 939, 878, 843, 742, 718, 693, 653, 579, 541, 530, 466, 430, 265, 220, 185, 148, 121, 60, -99]}, "positions_Å": {"the saddle": "Si57 11.39 10.66 12.90; O65 10.18 13.45 13.40; O66 10.26 11.11 14.04; Si71 9.17 12.56 14.38; O78 8.52 14.00 14.99; O90 7.70 11.70 14.46; Si96 10.49 10.88 16.14; H97 10.48 11.36 17.56; H98 9.77 12.33 15.86; H99 11.93 10.78 15.84; C100 9.34 9.42 16.12; H101 8.33 9.78 16.34; H102 9.35 8.93 15.15; H103 9.64 8.72 16.90", "the path's end": "Si57 11.68 10.41 12.85; O65 9.98 13.27 13.46; O66 10.90 10.60 14.27; Si71 8.89 12.95 14.65; O78 8.31 14.43 14.97; O90 7.56 11.96 14.54; Si96 11.35 10.72 15.86; H97 11.62 12.14 16.20; H98 9.62 12.47 15.81; H99 12.65 10.06 16.08; C100 10.05 9.92 16.91; H101 9.07 10.39 16.80; H102 9.96 8.87 16.63; H103 10.33 9.96 17.96"}}, {"sort": "a reaction in which the face's Si–O bond parts", "equation": "SiH₃Me → SiCH₅* + H*", "reacting_bonds": {"where_the_path's_search_began": "as in a pose that reacted while it was relaxed", "bonds_to_form": ["H98–Si71", "Si96–O78"], "bonds_to_break": ["Si71–O78"], "bonds_free_to_break_or_stay": ["Si96–H98"]}, "outcome": "Two saddles were found on the path.", "values": [{"quantity": "barrier, from the bound molecule to the highest saddle", "eV": {"r²SCAN+rVV10": 0.37, "HSE06-D3(BJ)": 0.41, "optB88-vdW": 0.46, "rev-vdW-DF2": 0.38, "ωB97M-V": 0.48}, "agreement": "The slab's 5 methods with dispersion span 0.11 eV, or 30% of r²SCAN+rVV10's value."}, {"quantity": "energy of the highest saddle, from the reactants apart", "eV": {"r²SCAN+rVV10": -0.04, "HSE06-D3(BJ)": -0.12, "optB88-vdW": -0.09, "rev-vdW-DF2": 0.0, "ωB97M-V": 0.02}, "agreement": "The slab's 5 methods with dispersion lie on both sides of zero, and span 0.14 eV, about a value near zero."}, {"quantity": "reaction energy with all the products on the surface, from the reactants apart", "eV": {"r²SCAN+rVV10": -1.55, "HSE06-D3(BJ)": -1.59, "optB88-vdW": -1.6, "rev-vdW-DF2": -1.42, "ωB97M-V": -1.59}, "agreement": "The slab's 5 methods with dispersion agree on the sign, and span 0.18 eV, or 12% of r²SCAN+rVV10's value."}], "notes": ["Where two minima follow each other on the path, the saddle between them wasn't located. They can differ in conformation or in bonding."], "states": [{"state": "saddle 2", "is": "a saddle", "energy_eV": -0.04, "lengths_Å": {"H98–Si71": 1.64, "Si96–O78": 2.14, "Si71–O78": 1.79, "Si96–H98": 1.61}, "angles_deg": {"O78–Si71–H98": 80, "Si96–H98–Si71": 117, "Si71–O78–Si96": 89, "H98–Si96–O78": 71}, "imaginary_wavenumber_per_cm": 127, "bonded_neighbours_Å": {"Si71": "H98 1.64, O65 1.67, O66 1.70, O90 1.70, O78 1.79", "O78": "Si74 1.63, Si71 1.79, Si96 2.14", "Si96": "H97 1.47, H99 1.48, H98 1.61, C100 1.87, O78 2.14", "H98": "Si96 1.61, Si71 1.64"}, "bader_charges_e": {"Si71": 3.28, "O78": -1.68, "Si96": 2.88, "H98": -0.76, "sum over the atoms from the gas": 0.07}, "gap_eV": {"r²SCAN+rVV10": 5.71, "HSE06-D3(BJ)": 6.69}, "dipole_e_Å": -0.07}, {"state": "the path's end", "is": "a minimum", "energy_eV": -1.55, "lengths_Å": {"H98–Si71": 1.46, "Si96–O78": 1.65, "Si71–O78": 2.69, "Si96–H98": 2.64}, "bonded_neighbours_Å": {"Si71": "H98 1.46, O66 1.65, O65 1.65, O90 1.67", "O78": "Si74 1.62, Si96 1.65", "Si96": "H97 1.48, H99 1.49, O78 1.65, C100 1.86", "H98": "Si71 1.46"}, "bader_charges_e": {"Si71": 3.23, "O78": -1.69, "Si96": 2.98, "H98": -0.71, "sum over the atoms from the gas": 0.16}, "gap_eV": {"r²SCAN+rVV10": 6.08, "HSE06-D3(BJ)": 7.13}, "dipole_e_Å": -0.2}]}], "other_sorts_that_were_searched": [{"sort": "exchange of its H with the face's O–H", "equation": "O–H* + SiH₃Me → O–SiH₂Me* + H₂", "outcome": "The potential ranked it behind those above, so DFT didn't follow it."}], "rates": {"about": "Rates are by transition-state theory, from each named method's energies on r²SCAN+rVV10's structures, with a value for each temperature. The spread is the range of the methods' logarithms. rev-vdW-DF2 and optB88-vdW are close kin, so their agreement shows little. Gases are ideal, with their translation, rigid rotation, symmetry number and spin. Calculated vibrations are r²SCAN+rVV10's harmonic ones, of the whole molecule and of the surface's light atoms that it engages. A small imaginary one counts as real, and any under 50 cm⁻¹ is raised to that. Estimated vibrations come from a rule of ours, which turns a gas's rigid motions into soft vibrations and is fitted to calculated ones, so their prefactors are only typical ones. On 919 calculated states, most of them outside that fit, it misses the free energy's thermal part by 12% on average (about 13-fold in a rate at 280 °C), and by far more with bulky ligands, so it's shifted to match a like calculated state where there is one. Every site is taken to cover 0.2 nm², to match the calculated one, to ignore its neighbours and to trap each molecule that strikes it while it's empty. Desorption follows from that by detailed balance. “At once” marks a constant over kT/h, about 10¹³ s⁻¹, where this theory fails and no spread is given. A reaction's rate is how fast an unreacted site is converted for good, if that were its only reaction. A product can fall back until its by-product leaves, or until a further step uses it up, which is assumed to take a second. Only the time that a site spends unreacted is counted, so a rate can exceed that step's. The rate includes the wait for a molecule, so it can't exceed the collisions, and methods that all reach that limit may still differ on the barrier. Tunnelling, other conformers and a weakly bound molecule's free gliding are left out, so the spread isn't the whole error. These are single steps on an ideal face, and not rates of growth.", "celsius": [150, 250, 350, 450], "gas_pressure_Pa": 10, "log10_collisions_with_a_site_per_second": [4.6, 4.5, 4.5, 4.5], "the_whole_molecule": {"vibrations": "calculated", "entropy_of_adsorption_J_per_mol_K_at_250_C_and_1_bar": -130, "desorption": {"log10_prefactor_per_second_at_250_C": 15.1, "arrhenius_activation_energy_eV_at_250_C": {"r²SCAN+rVV10": 0.3, "rev-vdW-DF2": 0.27, "optB88-vdW": 0.44, "HSE06-D3(BJ)": 0.41, "ωB97M-V": 0.35}, "log10_rate_constant_per_second": {"r²SCAN+rVV10": [11.5, 12.2, 12.7, 13.0], "rev-vdW-DF2": [11.9, 12.5, 12.9, "at once"], "optB88-vdW": [9.9, 10.9, 11.6, 12.0], "HSE06-D3(BJ)": [10.2, 11.2, 11.8, 12.2], "ωB97M-V": [11.0, 11.8, 12.3, 12.6], "spread": [2.0, 1.6, 1.3, null]}}, "log10_share_of_sites_taken_if_it_did_not_react": {"r²SCAN+rVV10": [-7.0, -7.7, -8.2, -8.5], "rev-vdW-DF2": [-7.3, -8.0, -8.4, -8.7], "optB88-vdW": [-5.3, -6.4, -7.1, -7.6], "HSE06-D3(BJ)": [-5.6, -6.6, -7.3, -7.7], "ωB97M-V": [-6.4, -7.2, -7.8, -8.2], "spread": [2.0, 1.6, 1.3, 1.1]}}, "reactions": [{"equation": "SiH₃Me → SiH₂Me* + H*, opening one of the face's Si–O bonds", "note": "By r²SCAN+rVV10 at 450 °C its product mostly falls back, so its rate rests on the assumed further step, and would be higher if that is quicker.", "vibrations": "calculated", "over_its_transition_state_from_the_bound_molecule": {"log10_prefactor_per_second_at_250_C": 10.8, "arrhenius_activation_energy_eV_at_250_C": {"r²SCAN+rVV10": 0.25, "rev-vdW-DF2": 0.3, "optB88-vdW": 0.35, "HSE06-D3(BJ)": 0.31, "ωB97M-V": 0.35}, "log10_rate_constant_per_second": {"r²SCAN+rVV10": [7.9, 8.4, 8.8, 9.1], "rev-vdW-DF2": [7.2, 7.9, 8.3, 8.7], "optB88-vdW": [6.6, 7.4, 7.9, 8.3], "HSE06-D3(BJ)": [7.1, 7.8, 8.3, 8.6], "ωB97M-V": [6.6, 7.4, 7.9, 8.3], "spread": [1.3, 1.0, 0.9, 0.8]}}, "log10_reverse_rate_constant_per_second": {"r²SCAN+rVV10": [-6.1, -2.5, -0.1, 1.7], "rev-vdW-DF2": [-5.0, -1.6, 0.7, 2.4], "optB88-vdW": [-5.7, -2.1, 0.3, 2.0], "HSE06-D3(BJ)": [-6.8, -3.1, -0.5, 1.3], "ωB97M-V": [-7.2, -3.4, -0.8, 1.1], "spread": [2.2, 1.8, 1.5, 1.3]}, "log10_rate_of_first_reaching_its_product_per_site_per_second": {"r²SCAN+rVV10": [0.9, 0.7, 0.6, 0.5], "rev-vdW-DF2": [-0.1, -0.1, -0.1, 0.0], "optB88-vdW": [1.3, 1.0, 0.9, 0.8], "HSE06-D3(BJ)": [1.5, 1.2, 1.0, 0.9], "ωB97M-V": [0.2, 0.2, 0.1, 0.2], "spread": [1.6, 1.3, 1.1, 0.9]}, "log10_rate_per_site_per_second_if_it_were_the_only_reaction": {"r²SCAN+rVV10": [0.9, 0.7, 0.3, -1.2], "rev-vdW-DF2": [-0.1, -0.1, -0.9, -2.4], "optB88-vdW": [1.3, 1.0, 0.4, -1.2], "HSE06-D3(BJ)": [1.5, 1.2, 0.9, -0.4], "ωB97M-V": [0.2, 0.2, 0.1, -0.9], "spread": [1.6, 1.3, 1.8, 2.0]}}, {"equation": "SiH₃Me → SiCH₅* + H*", "note": "By r²SCAN+rVV10 at 350 °C its product mostly falls back, so its rate rests on the assumed further step, and would be higher if that is quicker.", "vibrations": "calculated and estimated", "over_its_transition_state_from_the_bound_molecule": {"log10_prefactor_per_second_at_250_C": 11.2, "log10_rate_constant_per_second": {"r²SCAN+rVV10": [6.7, 7.6, 8.2, 8.6], "rev-vdW-DF2": [6.6, 7.5, 8.1, 8.5], "optB88-vdW": [5.6, 6.7, 7.4, 7.9], "HSE06-D3(BJ)": [6.2, 7.2, 7.9, 8.3], "ωB97M-V": [5.3, 6.5, 7.2, 7.8], "spread": [1.4, 1.1, 1.0, 0.8]}}, "log10_rate_per_site_per_second_if_it_were_the_only_reaction": {"r²SCAN+rVV10": [-0.3, -0.2, -1.3, -2.9], "rev-vdW-DF2": [-0.7, -0.7, -2.4, -3.8], "optB88-vdW": [0.3, 0.3, -0.9, -2.5], "HSE06-D3(BJ)": [0.6, 0.5, -1.0, -2.6], "ωB97M-V": [-1.1, -0.8, -1.1, -2.6], "spread": [1.7, 1.3, 1.5, 1.3]}}]}, "run_times": ["placing of the adsorbate's starts, by geometry alone: 4 s on 4 vCPUs (Intel Xeon).", "relaxations with a learned potential, and not DFT, 2 runs (103 atoms): 2 to 25 s each on one shared H100.", "anneals by molecular dynamics, and relaxations with a learned potential, and not DFT, 3 runs (103 atoms): 52 to 66 s each on one shared H100.", "search for poses with the learned potential PET-MAD-S 1.6.0 and D3 (103 atoms): 1,262 s on 16 vCPUs (AMD EPYC).", "r²SCAN+rVV10 relaxation, with the learned potential PET-MAD choosing the steps, 12 runs (95 to 103 atoms): 36 to 261 s each on 16 vCPUs (AMD EPYC, Intel Xeon).", "r²SCAN+rVV10 single point, with a search for lower electronic states, 16 runs (95 to 103 atoms): 40 to 266 s each on 16 vCPUs (AMD EPYC, Intel Xeon).", "r²SCAN+rVV10 relaxation of a molecule in the DFT code, with the learned potential PET-MAD choosing the steps (8 atoms): 48 s on 8 vCPUs (Intel Xeon).", "r²SCAN+rVV10 single point of a molecule in the DFT code, with a search for lower electronic states (8 atoms): 29 s on 8 vCPUs (AMD EPYC).", "search for the step's paths with the learned potential PET-MAD and D3(BJ), 2 runs (103 atoms): 1,839 to 1,958 s each on 16 vCPUs (Intel Xeon).", "first guesses at the step's saddles with the learned potential PET-MAD and D3(BJ), 2 runs (103 atoms): 246 to 257 s each on 16 vCPUs (Intel Xeon).", "searches for saddles and their ends with a learned potential, and not DFT, 6 runs (103 atoms): 27 to 223 s each on one shared H100.", "turning groups about their bonds, with no energies, 2 runs: 2 to 3 s each on 4 vCPUs (AMD EPYC, Intel Xeon).", "checks of the proposed structures with the learned potential PET-MAD and D3(BJ), 2 runs (103 atoms): 168 to 295 s each on 8 vCPUs (AMD EPYC).", "r²SCAN+rVV10 search for saddles and their ends in the DFT code, with the learned potential PET-MAD choosing the steps, 2 runs (103 atoms): 1,732 to 3,299 s each on 32 vCPUs (Intel Xeon).", "rev-vdW-DF2 single point of a molecule in the DFT code, with a search for lower electronic states (8 atoms): 25 s on 8 vCPUs (Intel Xeon).", "optB88-vdW single point of a molecule in the DFT code, with a search for lower electronic states (8 atoms): 24 s on 8 vCPUs (Intel Xeon).", "HSE06-D3(BJ) single point of a molecule in the DFT code, with a search for lower electronic states (8 atoms): 25 s on 8 vCPUs (Intel Xeon).", "ωB97M-V single point of a molecule in the DFT code, with a search for lower electronic states (8 atoms): 74 s on 8 vCPUs (Intel Xeon).", "rev-vdW-DF2 single point, with a search for lower electronic states, 2 runs (95 to 103 atoms): 39 to 158 s each on 16 vCPUs (AMD EPYC, Intel Xeon).", "optB88-vdW single point, with a search for lower electronic states, 2 runs (95 to 103 atoms): 43 to 54 s each on 16 vCPUs (Intel Xeon).", "HSE06-D3(BJ) single point, with a search for lower electronic states, 2 runs (95 to 103 atoms): 136 to 733 s each on 16 vCPUs (AMD EPYC, Intel Xeon).", "ωB97M-V single point, with a search for lower electronic states, 2 runs (95 to 103 atoms): 362 to 1,075 s each on 16 vCPUs (AMD EPYC, Intel Xeon).", "rev-vdW-DF2 single points on 3 structures in the DFT code, with a search for lower electronic states (103 atoms): 162 s on 16 vCPUs (AMD EPYC).", "optB88-vdW single points on 3 structures in the DFT code, with a search for lower electronic states (103 atoms): 164 s on 16 vCPUs (AMD EPYC).", "HSE06-D3(BJ) single points on 3 structures in the DFT code, with a search for lower electronic states (103 atoms): 505 s on 16 vCPUs (AMD EPYC).", "ωB97M-V single points on 3 structures in the DFT code, with a search for lower electronic states (103 atoms): 3,049 s on 16 vCPUs (Intel Xeon).", "rev-vdW-DF2 single points on 4 structures in the DFT code, with a search for lower electronic states (103 atoms): 146 s on 16 vCPUs (AMD EPYC).", "optB88-vdW single points on 4 structures in the DFT code, with a search for lower electronic states (103 atoms): 121 s on 16 vCPUs (AMD EPYC).", "HSE06-D3(BJ) single points on 4 structures in the DFT code, with a search for lower electronic states (103 atoms): 874 s on 16 vCPUs (AMD EPYC).", "ωB97M-V single points on 4 structures in the DFT code, with a search for lower electronic states (103 atoms): 1,854 s on 16 vCPUs (AMD EPYC).", "r²SCAN+rVV10 force constants by finite differences in the DFT code, 6 runs (95 to 103 atoms): 117 to 1,900 s each on 16 vCPUs (AMD EPYC, Intel Xeon).", "r²SCAN+rVV10 force constants by finite differences in the DFT code (8 atoms): 582 s on 8 vCPUs (Intel Xeon)."]}